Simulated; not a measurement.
{"formula": "ZrFe2Al5", "space_group": "Cmme", "property": "plasma frequency and Fermi velocity", "method": {"name": "r²SCAN", "program": "The DFT code and BoltzTraP2 26.3.1", "known_error": "In our tests on 28 metals, its plasma frequencies missed the measured ones by 13% in the median and were mostly too high, most of all in the magnets Fe and FeSn, at 1.7 and 2.6 times the measured."}, "notes": ["BoltzTraP2 interpolated the bands from 1367 irreducible k-points. The sums over the Fermi surface are at 300 K, without spin–orbit coupling. The plasma frequency is Drude's, unscreened. All electrons are taken to have one mean free path λ, which isn't calculated. Correlations that make electrons heavier are left out.", "These are the figures of the magnetic order that is given, and can change much with that order.", "The remaining notes are on the crystal's structure and ground state.", "r²SCAN puts the magnetic metals Cr, Fe and Co too low in energy beside many of their compounds, so one that has been made can seem unstable, most of all where that element is among its competing phases.", "r²SCAN can give a metal moments that are too large, or that the real one lacks, and can choose the wrong order."], "caution": "The crystal's structure or ground state is in some doubt; see the notes after the results.", "structure": {"cell": {"a": 5.579, "b": 15.22, "c": 5.618}, "sites": [["Zr", "4g", 0, 0.25, 0.2453], ["Fe", "8m", 0, 0.0073, 0.2707], ["Al", "4g", 0, 0.25, 0.7487], ["Al", "8j", 0.25, 0.1031, 0], ["Al", "8k", 0.25, 0.1125, 0.5]], "relaxed_in": "r²SCAN", "starting_structure": "a calculated one from the Alexandria database"}, "values": {"plasma_frequency_eV": 1.98, "rms_fermi_velocity_1e5_m_per_s": 2.08, "resistivity_times_mean_free_path_1e-16_ohm_m2": 29.3, "lowest_plasma_frequency_eV": 1.51, "highest_plasma_frequency_eV": 2.38, "resistivity_times_mean_free_path_along_best_axis_1e-16_ohm_m2": 23.2, "resistivity_times_mean_free_path_along_worst_axis_1e-16_ohm_m2": 45.1}, "ground_state": {"method": "r²SCAN", "program": "dft", "energy_above_hull_meV_per_atom": 67, "magnetic_order": "antiferromagnetic", "kind_of_order_is_decided_in_this_method": false}, "notes_on_the_results": {"notes": ["The plasma frequency is 2.38 eV along c, 1.97 along a and 1.51 along b, with a root mean square of 1.98. On their own k-mesh, these sums have 0.52 states per eV and atom at the Fermi level.", "The resistivity times λ is 23.2 × 10⁻¹⁶ Ω m² along c, 27.1 along a and 45.1 along b, with a harmonic mean of 29.3.", "The remaining notes are on the crystal's structure and ground state.", "The crystal's relaxation began in space group I4/mmm with 8 atoms in the primitive cell, and didn't keep that symmetry.", "The magnetic order is undecided, since the lowest states are too close to rank with confidence.", "Against the structure on which the magnetic orders were first compared, the lowest one's relaxation shifts atoms by up to 0.12 Å."]}, "run_times": {"this_property": ["r²SCAN single point with band energies, 13 runs (32 atoms, 288 k-points, spin-polarised): from 55 s (bands at 34 k-points) to 2.7 min (bands at 320 k-points) on 16 vCPUs (AMD EPYC), summing to 24 min.", "BoltzTraP2, band interpolation and Boltzmann transport, 5 runs (32 atoms, 20 bands): from 4 s (34 irreducible k-points) to 18 s (1,367 irreducible k-points) on 4 vCPUs (AMD EPYC), summing to 37 s.", "Together these used 6.4 vCPU-hours."]}}